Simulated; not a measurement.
{"formula": "Y2Pd2Pt4Si", "space_group": "I4/mmm", "property": "relaxed structure and formation energy", "method": {"name": "r²SCAN", "program": "our DFT code", "known_error": "On alloys and other crystals with few anions or none in our tests, it missed measured formation enthalpies by 0.05 eV per atom and volumes by 1.5% on average. Its competing phases and elements may have used any of our builds. Put on one zero, their energies agreed within 0.13 meV per atom in nine of ten, but about one magnetic run in fifty ended in another state."}, "notes": ["A learned potential took the relaxation's first steps, and DFT finished it. No distortion of lower symmetry was looked for, except any that an order of spins or orbitals brings, so the crystal may be unstable against one.", "The values with spin–orbit coupling rest on a further run, with no atom moved. All the others leave it out. In our tests on six compounds, our DFT code and VASP differed by 0.01 eV per atom on average in the coupling's effect on the formation energy.", "The hull is built from a list of measured and predicted phases of these elements, in the same method. Most of those were relaxed by a learned potential and then loosely by DFT, which in a few left the potential's cell as it was.", "In our tests the cohesive energies of 22 transition metals missed by 0.4 eV per atom on average, and a compound carries its elements' errors in proportion.", "The states at the Fermi level are averaged over about 0.1 eV.", "The formation energy is relative to hcp Y (ferromagnetic in r²SCAN, unlike the real metal; the moments lower that metal by about 40 meV per Y atom), fcc Pd (ferromagnetic in r²SCAN, unlike the real metal; the moments lower that metal by about 10 meV per Pd atom), fcc Pt and diamond Si.", "Our list of phases has no other structure of this formula, so none was compared."], "structure": {"cell": {"a": 6.102, "c": 8.559}, "sites": [["Y", "4d", 0, 0.5, 0.25], ["Pd", "4e", 0, 0, 0.272], ["Pt", "8h", 0.2682, 0.2682, 0], ["Si", "2a", 0, 0, 0]], "relaxed_in": "r²SCAN", "before_relaxation": {"source": "a calculated one from the Alexandria database", "space_group": "I4/mmm", "cell": {"a": 6.152, "c": 8.609}, "sites": [["Y", "4d", 0, 0.5, 0.25], ["Pd", "4e", 0, 0, 0.2721], ["Pt", "8h", 0.2681, 0.2681, 0], ["Si", "2a", 0, 0, 0]]}}, "values": {"formation_energy_eV_per_atom": -1.029, "energy_above_hull_meV_per_atom": 72, "cohesive_energy_eV_per_atom": 5.9, "band_gap_eV": 0.0, "states_at_fermi_level_per_eV_per_atom": 0.41, "unenhanced_sommerfeld_coefficient_mJ_per_K2_per_mol_of_atoms": 0.96, "density_g_per_cm3": 12.49, "volume_Å3_per_atom": 17.71, "magnetic_order": "none", "formation_energy_with_spin_orbit_eV_per_atom": -0.995, "band_gap_with_spin_orbit_eV": 0.0, "states_at_fermi_level_with_spin_orbit_per_eV_per_atom": 0.45, "dimensions_of_bonding": 3, "is_polar": false, "nearest_neighbours_Å": {"Pt–Si": 2.31, "Pd–Si": 2.33, "Y–Pt": 3.04}, "neighbours": {"Y": "8 Pt at 3.04 Å and 4 Pd at 3.06 Å [cuboctahedron]", "Pd": "1 Si at 2.33 Å, 4 Pt at 2.79 Å and 4 Y at 3.06 Å", "Pt": "1 Si at 2.31 Å, 2 Pd at 2.79 Å, 2 Pt at 2.83 Å and 4 Y at 3.04 Å", "Si": "4 Pt at 2.31 Å and 2 Pd at 2.33 Å"}, "shortest_distances_of_other_pairs_Å": {"Y–Si": 3.73, "Pd–Pd": 3.9}, "lowest_mixture_of_other_formulas": [{"formula": "Y2Pt6Si", "space_group": "R-3m", "share_of_atoms": 0.614, "formation_energy_eV_per_atom": -1.175, "structure_is_by_analogy": true}, {"formula": "Y4Pd12Si", "space_group": "Im-3m", "share_of_atoms": 0.27, "formation_energy_eV_per_atom": -0.943, "structure_is_by_analogy": true}, {"formula": "YPt2Si", "space_group": "Pnma", "share_of_atoms": 0.07, "formation_energy_eV_per_atom": -1.244, "structure_is_from": "the Materials Project"}, {"formula": "Y3Pd20Si6", "space_group": "Fm-3m", "share_of_atoms": 0.046, "formation_energy_eV_per_atom": -0.834, "structure_is_by_analogy": true}], "energy_above_that_mixture_meV_per_atom": 72}, "notes_on_the_results": {"notes": ["No lower state came from starting with parallel spins."]}, "run_times": {"relaxation_and_ground_state": ["The learned potential PET-MAD, first guess at the structure, which DFT may not use (9 atoms): 12 s on 4 vCPUs (AMD EPYC).", "Our DFT code, r²SCAN single point, 5 runs (9 atoms): from 10 s (192 k-points, light settings) to 21 s (8×8×8 k-mesh) on 4 vCPUs (Intel Xeon), summing to 80 s.", "Our DFT code, r²SCAN relaxation (9 atoms, 6×6×6 k-mesh, 5 steps): 27 s on 4 vCPUs (Intel Xeon).", "Our DFT code, r²SCAN single point with band energies (9 atoms, 7×7×7 k-mesh, bands at 145 k-points): 8 s on 16 vCPUs (Intel Xeon).", "Our DFT code, r²SCAN single point with density of states (9 atoms, 5×5×5 k-mesh, 10×10×10 k-mesh for the density of states): 26 s on 4 vCPUs (Intel Xeon).", "Our DFT code, r²SCAN+SOC single point with density of states (9 atoms, 5×5×5 k-mesh, 10×10×10 k-mesh for the density of states): 13 s on 16 vCPUs (AMD EPYC).", "Together these used 15 vCPU-minutes."]}}